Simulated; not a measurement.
{"conductor": "Ir (fcc)", "boundary": "Σ11 (113)[1-10] symmetric tilt boundary", "disorientation_deg": 50.5, "guest": "Cu", "series": ["The resistance that guests add to the Σ11 (113)[1-10] symmetric tilt boundary of Ir (fcc)", "The resistance that Cu adds to conductors' grain boundaries"], "method": "Landauer transmission at zero bias between two semi-infinite perfect crystals, from plane-wave PAW DFT in our DFT code, in r²SCAN, PBEsol, LAK (the meta-GGA of Lebeda, Aschebrock and Kümmel) and PBEsol+SOC (with spin–orbit coupling), all on one structure. The junction's potential comes from a slab of 43 atoms, with about 15 Å or more of each crystal, k-points that span 38 Å or more, a Gaussian smearing of 0.1 eV and no search for lower electronic states. Each crystal's potential comes from a bulk run of its own. The plane waves fade out smoothly around 570 eV in r²SCAN, 360 eV in PBEsol, 570 eV in LAK and 360 eV in PBEsol+SOC. The conductance per area, G, is averaged over the electrons' energies at 300 K, with the atoms at rest, and is summed over 1,314 inequivalent k-points in r²SCAN, which the program refined. With G₁ and G₂ the perfect crystals' ballistic conductances, the specific resistance is 1/G − (1/G₁ + 1/G₂)/2, a formula that takes the arriving electrons' directions to be randomised. 1 fΩ m² is 10⁻¹⁵ Ω m². Those sizes and methods are of the cell with 8.16 guests per nm². The clean boundary has the same cutoffs, in its own repeat.", "structure_found_by": "The clean boundary is flat, ordered and at 0 K. 2,755 trials on interatomic potentials, ranked by the learned potential PET-MAD, proposed its forms. r²SCAN relaxed the best in a periodic bicrystal, whose boundaries are about 13 Å apart, and this is the lowest that ended soundly, or the simplest that ties with it. It was then set between two perfect crystals at r²SCAN's lattice, which were held at the offset of that bicrystal's grains, and r²SCAN relaxed the 20 Å between them again, in a slab with about 7 Å or more of each. At 1.17 guests per nm², a learned potential proposed the guest's sites, r²SCAN relaxed 4 of them, and the lowest sound one was taken. Each denser cell starts from that site in a smaller repeat, with no new search, so it needn't be the lowest form at its coverage, and whether it would form wasn't calculated. Every cell was relaxed as a bicrystal with guests at one of its two boundaries, whose grains could part and slide, and then between perfect crystals as the clean one was. The guests are an ordered array, and not a random one. The dilute guest had no moment over 0.1 μB, so no cell has spin.", "tests": "On 15 ordered grain boundaries in 11 conductors, 25 Å of each crystal in the slab changed the resistance by at most 0.5%. Relaxing a region about 10 Å thicker around each of those boundaries changed its resistance by at most 2%. As a second code, SIESTA with TBtrans repeated 200 of our smaller ordered boundaries in PBEsol, on the same structures and by the same formula. Of those, 95 had a guest, and 183 were drawn at random. It gave no result on 2 more. Our DFT code's whole resistance differed from SIESTA's by a median 1.3%, and by at most 20%. In seven null tests, in which the guest was the host's own atom in a shaken supercell, the resistance came within 1.5% of the clean boundary's, and our margin for a real change is twice that. Without the refined run, what the guests add in the main method moved by a median 0.2% of the clean boundary's resistance, and by at most 3%, in 51 cells of 19 cases. A null test at copper's coherent twin was then 3.6% off, so without that run the margin is 7% at a boundary that reflects under a tenth.", "lab_check": "We found no usable measurement of what a known amount of an impurity adds to a boundary's resistance. On elemental metals' clean boundaries this method missed its lab check, as in earlier studies, since real polycrystals resisted up to several times as much.", "the_dilute_site": {"about": "In r²SCAN, PBEsol and RPBE, on r²SCAN's structures, scaled to each method's lattice, at a fixed length and at 0 K. A negative energy favours the boundary over the guest's lowest site in the bulk. In 20 tests, twice the area moved such an energy by about 0.04 eV on average (3 to 6% of the mean size), and by 0.2 eV at most. The lab check above isn't of these energies.", "sort": "in place of Ir", "distance_from_the_boundary's_plane_A": 1.28, "segregation_energy_eV": {"r²SCAN": -0.23, "PBEsol": -0.23, "RPBE": -0.21}}, "by_coverage": [{"guests_per_nm2": 1.17, "guests'_spacing_along_their_rows_and_between_those_A": [9.0, 9.5], "doubts": ["Some of these results are doubtful; see the notes after them."], "results": {"r²SCAN": {"specific_resistance_fOhm_m2": 0.347, "conductance_per_fOhm_m2": 1.193, "perfect_crystal's_ballistic_conductance_per_fOhm_m2": 2.04, "percent_of_channels_reflected": 41.4, "program's_estimate_of_the_k_sum's_error_in_the_conductance_percent": 0.9}, "PBEsol": {"specific_resistance_fOhm_m2": 0.341, "conductance_per_fOhm_m2": 1.207, "perfect_crystal's_ballistic_conductance_per_fOhm_m2": 2.05, "percent_of_channels_reflected": 41.2, "program's_estimate_of_the_k_sum's_error_in_the_conductance_percent": 0.9}, "LAK": {"specific_resistance_fOhm_m2": 0.365, "conductance_per_fOhm_m2": 1.158, "perfect_crystal's_ballistic_conductance_per_fOhm_m2": 2.0, "percent_of_channels_reflected": 42.2, "program's_estimate_of_the_k_sum's_error_in_the_conductance_percent": 0.9}, "PBEsol+SOC": {"specific_resistance_fOhm_m2": 0.388, "conductance_per_fOhm_m2": 1.106, "perfect_crystal's_ballistic_conductance_per_fOhm_m2": 1.94, "percent_of_channels_reflected": 42.9, "program's_estimate_of_the_k_sum's_error_in_the_conductance_percent": 0.9}}, "clean_boundary's_specific_resistance_fOhm_m2": {"r²SCAN": 0.284, "PBEsol": 0.279, "LAK": 0.298, "PBEsol+SOC": 0.328}, "added_resistance_fOhm_m2": {"r²SCAN": 0.063, "PBEsol": 0.062, "LAK": 0.066, "PBEsol+SOC": 0.06}, "added_as_percent_of_the_clean": {"r²SCAN": 22, "PBEsol": 22, "LAK": 22, "PBEsol+SOC": 18}, "agreement": "All 4 methods with a value have it raise the resistance, by 18% to 22%.", "in_r²SCAN": {"guest's_neighbours_within_1.25_times_its_shortest_bonds_A": {"Ir": [2.55, 2.67, 2.67, 2.67, 2.67, 2.69, 2.72, 2.72, 2.76, 2.76, 2.8]}, "widening_over_the_clean_boundary_A": -0.02, "grains'_slide_from_the_start_A": 0.0, "largest_change_in_a_distance_under_3.5_A_from_the_start_A": 0.01, "guest's_Bader_charge_e": 0.38}, "notes_on_the_results": {"doubts": ["In r²SCAN and PBEsol and LAK and PBEsol+SOC this cell or the clean one lacks the second, refined self-consistent run, so their difference is less sure."]}}, {"guests_per_nm2": 2.72, "guests'_spacing_along_their_rows_and_between_those_A": [6.1, 6.0], "doubts": ["Some of these results are doubtful; see the notes after them."], "results": {"r²SCAN": {"specific_resistance_fOhm_m2": 0.428, "conductance_per_fOhm_m2": 1.089, "perfect_crystal's_ballistic_conductance_per_fOhm_m2": 2.04, "percent_of_channels_reflected": 46.6, "program's_estimate_of_the_k_sum's_error_in_the_conductance_percent": 0.9}, "PBEsol": {"specific_resistance_fOhm_m2": 0.419, "conductance_per_fOhm_m2": 1.103, "perfect_crystal's_ballistic_conductance_per_fOhm_m2": 2.05, "percent_of_channels_reflected": 46.2, "program's_estimate_of_the_k_sum's_error_in_the_conductance_percent": 0.9}, "LAK": {"specific_resistance_fOhm_m2": 0.448, "conductance_per_fOhm_m2": 1.056, "perfect_crystal's_ballistic_conductance_per_fOhm_m2": 2.01, "percent_of_channels_reflected": 47.3, "program's_estimate_of_the_k_sum's_error_in_the_conductance_percent": 0.9}, "PBEsol+SOC": {"specific_resistance_fOhm_m2": 0.457, "conductance_per_fOhm_m2": 1.028, "perfect_crystal's_ballistic_conductance_per_fOhm_m2": 1.94, "percent_of_channels_reflected": 46.9, "program's_estimate_of_the_k_sum's_error_in_the_conductance_percent": 0.9}}, "clean_boundary's_specific_resistance_fOhm_m2": {"r²SCAN": 0.284, "PBEsol": 0.279, "LAK": 0.298, "PBEsol+SOC": 0.328}, "added_resistance_fOhm_m2": {"r²SCAN": 0.143, "PBEsol": 0.14, "LAK": 0.15, "PBEsol+SOC": 0.128}, "added_as_percent_of_the_clean": {"r²SCAN": 50, "PBEsol": 50, "LAK": 50, "PBEsol+SOC": 39}, "agreement": "All 4 methods with a value have it raise the resistance, by 39% to 50%.", "in_r²SCAN": {"guest's_neighbours_within_1.25_times_its_shortest_bonds_A": {"Ir": [2.54, 2.67, 2.67, 2.68, 2.68, 2.7, 2.73, 2.73, 2.77, 2.77, 2.79]}, "widening_over_the_clean_boundary_A": -0.04, "grains'_slide_from_the_start_A": 0.0, "largest_change_in_a_distance_under_3.5_A_from_the_start_A": 0.05, "guest's_Bader_charge_e": 0.37}, "notes_on_the_results": {"doubts": ["In r²SCAN and PBEsol and LAK and PBEsol+SOC this cell or the clean one lacks the second, refined self-consistent run, so their difference is less sure."]}}, {"guests_per_nm2": 8.16, "guests'_spacing_along_their_rows_and_between_those_A": [2.7, 4.5], "doubts": ["Some of these results are doubtful; see the notes after them."], "results": {"r²SCAN": {"specific_resistance_fOhm_m2": 0.543, "conductance_per_fOhm_m2": 0.9671, "perfect_crystal's_ballistic_conductance_per_fOhm_m2": 2.04, "percent_of_channels_reflected": 52.5, "program's_estimate_of_the_k_sum's_error_in_the_conductance_percent": 0.8}, "PBEsol": {"specific_resistance_fOhm_m2": 0.534, "conductance_per_fOhm_m2": 0.9783, "perfect_crystal's_ballistic_conductance_per_fOhm_m2": 2.05, "percent_of_channels_reflected": 52.2, "program's_estimate_of_the_k_sum's_error_in_the_conductance_percent": 0.7}, "LAK": {"specific_resistance_fOhm_m2": 0.566, "conductance_per_fOhm_m2": 0.9388, "perfect_crystal's_ballistic_conductance_per_fOhm_m2": 2.0, "percent_of_channels_reflected": 53.1, "program's_estimate_of_the_k_sum's_error_in_the_conductance_percent": 0.7}, "PBEsol+SOC": {"specific_resistance_fOhm_m2": 0.585, "conductance_per_fOhm_m2": 0.9081, "perfect_crystal's_ballistic_conductance_per_fOhm_m2": 1.94, "percent_of_channels_reflected": 53.1, "program's_estimate_of_the_k_sum's_error_in_the_conductance_percent": 0.8}}, "clean_boundary's_specific_resistance_fOhm_m2": {"r²SCAN": 0.284, "PBEsol": 0.279, "LAK": 0.298, "PBEsol+SOC": 0.328}, "added_resistance_fOhm_m2": {"r²SCAN": 0.259, "PBEsol": 0.255, "LAK": 0.268, "PBEsol+SOC": 0.257}, "added_as_percent_of_the_clean": {"r²SCAN": 91, "PBEsol": 91, "LAK": 90, "PBEsol+SOC": 78}, "agreement": "All 4 methods with a value have it raise the resistance, by 78% to 91%.", "in_r²SCAN": {"guest's_neighbours_within_1.25_times_its_shortest_bonds_A": {"Ir": [2.51, 2.63, 2.63, 2.65, 2.66, 2.66, 2.76, 2.77, 2.77], "Cu": [2.72, 2.72]}, "widening_over_the_clean_boundary_A": -0.14, "grains'_slide_from_the_start_A": 0.01, "largest_change_in_a_distance_under_3.5_A_from_the_start_A": 0.08, "guest's_Bader_charge_e": 0.33}, "notes_on_the_results": {"doubts": ["In r²SCAN and PBEsol and LAK and PBEsol+SOC this cell or the clean one lacks the second, refined self-consistent run, so their difference is less sure."]}}], "the_boundary": {"about": "In r²SCAN, for the clean boundary in the periodic bicrystal. A bond joins atoms within 3.28 Å. An atom is disturbed if its neighbours lie, as a root mean square, over a tenth of the shortest bond from their places in either grain.", "lattice_constants_A": [3.845, 3.845, 3.845], "energy_J_m2": 0.605, "excess_volume_A3_per_A2": 0.13, "repeat's_area_A2": 12.3, "the_boundary's_plane_is": "a mirror", "disturbed_atoms_per_nm2": 24.5, "net_bonds_missing_per_nm2": 8.2, "shortest_distances_A": {"bicrystal": {"Ir–Ir": 2.58}, "bulk": {"Ir–Ir": 2.72}}}, "structure_at_8.16_guests_per_nm2": {"guest's_place_among_the_atoms_between_counted_from_0": 7, "repeat_in_the_plane_A": [[2.7188, 0.0, 0.0], [1.3594, 4.5086, 0.0]], "lower_crystal": {"fills_the_heights_below_A": 2.965, "vectors_A": [[-2.7188, 0.0, 0.0], [1.3594, -4.5086, 0.0], [1.3594, -2.0494, 1.1593]], "atoms_A": [["Ir", 2.038, 3.486, 7.022]]}, "atoms_between_A": [["Ir", 0.679, 0.618, 3.55], ["Ir", 3.398, 3.079, 4.716], ["Ir", 2.038, 1.028, 5.862], ["Ir", 2.038, 3.486, 7.016], ["Ir", 0.679, 1.44, 8.206], ["Ir", 3.398, 3.907, 9.31], ["Ir", 2.039, 1.872, 10.513], ["Cu", 2.038, 4.323, 11.522], ["Ir", 3.398, 2.268, 12.779], ["Ir", 2.039, 4.295, 14.032], ["Ir", 2.039, 1.834, 15.079], ["Ir", 3.399, 3.888, 16.308], ["Ir", 0.68, 1.428, 17.447], ["Ir", 2.04, 3.479, 18.594], ["Ir", 2.04, 1.026, 19.766], ["Ir", 3.399, 3.072, 20.927], ["Ir", 0.68, 0.613, 22.075]], "upper_crystal": {"fills_the_heights_above_A": 22.667, "vectors_A": [[2.7188, 0.0, 0.0], [-1.3594, 4.5086, 0.0], [-1.3594, 2.0494, 1.1593]], "atoms_A": [["Ir", 2.04, 1.026, 19.768]]}}, "run_times": ["r²SCAN relaxation between two leads, in our DFT code, 2 runs (29 atoms): 38 to 95 s each on 16 vCPUs (AMD EPYC).", "r²SCAN relaxation of a bicrystal and its third vector, in our DFT code (154 atoms): 1,393 s on 32 vCPUs (Intel Xeon).", "r²SCAN relaxation of a bicrystal and its third vector, in our DFT code (154 atoms): 13 s on one H200.", "r²SCAN relaxation between two leads, in our DFT code (203 atoms): 50 s on one H100.", "r²SCAN transmission in our DFT code, 2 runs (129 to 301 atoms): 135 to 615 s each on one H100.", "PBEsol transmission in our DFT code, 2 runs (129 to 301 atoms): 88 to 417 s each on one H100.", "LAK transmission in our DFT code, 2 runs (129 to 301 atoms): 161 to 640 s each on one H100.", "transmission in our DFT code, with no result as it ran out of memory: 178 s on one H100.", "PBEsol+SOC transmission in our DFT code, in which at least one calculation stopped for want of memory: 1,157 s on 32 vCPUs (Intel Xeon).", "PBEsol+SOC transmission in our DFT code, 2 runs (129 to 301 atoms): 440 to 4,712 s each on one H100.", "r²SCAN transmission in our DFT code, 2 runs (43 atoms): 221 to 956 s each on 16 vCPUs (AMD EPYC, Intel Xeon).", "PBEsol transmission in our DFT code, 2 runs (43 atoms): 638 to 841 s each on 16 vCPUs (Intel Xeon).", "LAK transmission in our DFT code, 2 runs (43 atoms): 226 to 626 s each on 16 vCPUs (AMD EPYC).", "PBEsol+SOC transmission in our DFT code, 2 runs (43 atoms): 1,243 to 1,283 s each on 32 vCPUs (AMD EPYC, Intel Xeon).", "r²SCAN relaxation of a bicrystal and its third vector, in our DFT code, 4 runs (22 to 66 atoms): 23 to 326 s each on 16 vCPUs (AMD EPYC, Intel Xeon).", "r²SCAN relaxation between two leads, in our DFT code (87 atoms): 224 s on 32 vCPUs (Intel Xeon)."]}